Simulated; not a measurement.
{"formula": "NiPtCu", "space_group": "Imm2", "property": "optical response and colour of a metal", "method": {"name": "r²SCAN", "program": "dft", "known_error": "In our tests on 21 metals, its reflectance near 633 nm missed the measured one by 4 percentage points in the median, but by 19 to 28 in copper, TiN and AuAl₂, and in an earlier test by 38 in VN."}, "notes": ["The spectrum is that of independent particles, without local fields or spin–orbit coupling. The free electrons' damping isn't calculated, but taken as 0.1 eV. The transitions between bands are smeared by 0.1 eV, and their lifetimes, which would smooth peaks and dips, are left out.", "A reflectance is a flat surface's at normal incidence, and the colour is that of its mirror reflection in daylight. They and ε are means over polarisations. The film is free-standing and has that mean ε, and the sunlight is AM1.5G. The sphere is far smaller than the wavelength, and a value for a range is a mean over photon energy.", "r²SCAN puts the filled d bands of Cu too high, so any transitions from them begin too low, in a true metal by some tenths of an eV. These are the figures of the magnetic order that is given, and can change much with that order. The plasma energy and colour can be far off if the moments are false.", "The lowest plasmon is taken as the first energy at which ε₁ rises through zero with an ε₂ under 2, or under 5 if that zero is sharp.", "The remaining notes are on the crystal's structure and ground state.", "r²SCAN can give a metal moments that are too large, or that the real one lacks, and can choose the wrong order."], "structure": {"cell": {"a": 2.698, "b": 3.622, "c": 7.796}, "sites": [["Ni", "2a", 0, 0, 0], ["Pt", "2a", 0, 0, 0.3334], ["Cu", "2a", 0, 0, 0.6644]], "relaxed_in": "r²SCAN", "starting_structure": "a calculated one from the Alexandria database"}, "values": {"unscreened_plasma_energy_of_free_electrons_eV": 5.76, "least_unscreened_plasma_energy_over_polarisations_eV": 5.36, "polarisation_of_plasmon_and_onset": "along a", "lowest_plasmon_eV": null, "interband_onset_eV": null, "reflectance_percent": {"450 nm": 58, "550 nm": 64, "633 nm": 68, "650 nm": 68}, "permittivity_at_633_nm": {"ε1": -13, "ε2": 23}, "interband_ε2": {"0.5 eV": 87, "0.75 eV": 57, "1 eV": 36, "1.25 eV": 33, "1.5 eV": 33, "2 eV": 21, "3 eV": 12, "5 eV": 5.1}, "plasmonic_quality_−ε1/ε2_at_633_nm": 0.57, "colour_CIELAB": {"L*": 84, "a*": 0, "b*": 5, "C*": 5}, "sunlight_absorbed_by_an_opaque_piece_percent": 31, "daylight_through_a_10_nm_film_percent": 22, "width_of_hyperbolic_range_eV": 0.0, "absorption_of_a_small_sphere_in_water_um2_per_um3": {"400 to 700 nm": 16, "700 to 1350 nm": 3.8}, "mean_interband_ε2_from_800_to_2500_nm": 46}, "ground_state": {"method": "r²SCAN", "program": "dft", "energy_above_hull_meV_per_atom": 54, "magnetic_order": "ferromagnetic"}, "notes_on_the_results": {"notes": ["The free electrons' plasma energy is 5.76 eV (6.3 along a, 5.4 along b and 5.5 along c). The plasmon is given for light polarised along a, where the crystal conducts best. That polarisation's ε₁ first rises through zero at 8.59 eV, but with an ε₂ of 3.2 that is too damped to count as a plasmon. With such a loss a zero counts only if its width is under a fifth of its energy, and this one's width is more than that energy. That polarisation has no plasmon up to 24 eV.", "For light polarised along a, the ε₂ of the transitions between bands is already over 1 at 0.3 eV, the lowest energy that is looked at, so no onset is given.", "At 633 nm, depending on the polarisation, it reflects 64% along a, 67% along b and 72% along c, a contrast of 8 points.", "The absorption of a small sphere of it in water has no strong, clear peak between 0.5 and 5 eV, but rises to 96 μm² per μm³ by 5 eV. The sphere's plasmon needs ε₁ near −3.5 and a small ε₂.", "From 7.35 eV to 8 eV, the highest that is looked at, ε₁ is negative for one polarisation and positive for another. But to count as hyperbolic it has to be larger in size than ε₂ in both, and no such range is 0.05 eV wide. Within that stretch it comes nearest at 7.76 eV, where ε is −0.14 + 3.8i along a, 0.13 + 3.5i along b and 0.11 + 3.7i along c."]}, "run_times": {"this_property": ["r²SCAN single point with independent-particle optics (3 atoms, 8,192 k-points, 53 bands, k·p interpolation between the k-points, spin-polarised): 3.2 min on 16 vCPUs (Intel Xeon)."]}}